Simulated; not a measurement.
{"formula": "Nb2Co2Al", "space_group": "P4/mbm", "property": "magnetic moments under pressure", "method": {"name": "r²SCAN, from cells of slightly less and more volume with the shape and atoms relaxed, at 0 K", "program": "dft", "known_error": "In our tests of r²SCAN on three strongly magnetic metals, the net moment's fall with pressure was within 12% of the measured one in two of them, but three times too small in YFe₂, and in 29 crystals whose d ln m/d ln V was 1 or more, another meta-GGA found no magnetic order in half, and typically differed by a factor of two in the rest."}, "notes": ["The remaining notes are on the crystal's structure and ground state.", "r²SCAN puts the magnetic metals Cr, Fe and Co too low in energy beside many of their compounds, so one that has been made can seem unstable, most of all where that element is among its competing phases.", "r²SCAN can give a metal moments that are too large, or that the real one lacks, and can choose the wrong order."], "values": {"log_moment_slope_with_log_volume": 3.77, "hydrostatic_bulk_modulus_GPa": 177}, "structure": {"cell": {"a": 6.853, "c": 3.089}, "sites": [["Nb", "4g", 0.1713, 0.6713, 0], ["Co", "4h", 0.3706, 0.8706, 0.5], ["Al", "2b", 0, 0, 0.5]], "relaxed_in": "r²SCAN", "starting_structure": "a calculated one from the Alexandria database"}, "ground_state": {"method": "r²SCAN", "program": "dft", "energy_above_hull_meV_per_atom": 154, "magnetic_order": "antiferromagnetic"}, "notes_on_the_results": {"notes": ["With 2% less and more volume (steps of 0.02 in ln V), and the shape and atoms relaxed, in the same magnetic order, the pressure changes by +3.68 and −3.42 GPa, which is a bulk modulus of 177 GPa. Each 1% of volume changes a by 0.33% and c by 0.33%.", "The integral of the spin density's size, which is 0.49 μB per atom, changes by −7.92% when squeezed and by +7.16% when stretched, so d ln m/d ln V is 3.77."]}, "run_times": {"this_property": ["r²SCAN relaxation in a fixed cell, 5 runs (10 atoms, 550 k-points, spin-polarised): from 18 s (3 steps) to 46 s (4 steps) on 16 vCPUs, summing to 2.8 min."]}}